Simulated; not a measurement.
{"property": "core-level binding energies and their shifts (XPS)", "surface": "bare cubic TaN(100), distorted", "species": "BCl3 (boron trichloride), adsorbed whole. 2 of its Cl are each bonded to 1 Ta of the surface; its B is bonded to 1 N of the surface. Within the slab 1 Ta–N bond opened.", "series": ["Core levels after adsorption of chlorinating gases on bare cubic TaN(100), distorted, changing the gas", "Core levels after adsorption of compounds of B on bare cubic TaN(100), distorted, changing the ligands", "Core levels after adsorption of the compounds MCl3 on bare cubic TaN(100), distorted, changing the central atom M", "Core levels after adsorption of BCl3 on the bare (100) faces of cubic nitrides and carbides, changing the compound"], "slab": "The slab was cut from the bulk crystal, with 3 atomic layers. The lowest is held at the bulk's places. The best arrangements from annealing with the learned potential PET-MAD-S were at most 0.01 eV lower in DFT. Here its cell has 48 Ta, 48 N, B and 3 Cl in all, on 1.54 nm², which makes 0.65 of the added species per nm². Real cubic TaN has vacancies. This perfect, thin slab distorts, which lifts one top N in four and lowers the energy by about 0.17 eV for each top Ta. That pattern is this cell's, not a measured one, and an adsorbate can change it. The clean face is metastable, as a rearranged form of a slab of 64 atoms lies about 0.9 eV lower in r²SCAN+rVV10.", "definition": "A binding energy is the energy that takes one electron out of that atom's core shell, with the other electrons relaxed and the nuclei held, as in the main line of an X-ray photoelectron spectrum (XPS). It counts from the Fermi level. For a shift from a gas, the clean face's work function is added. A shift is this line less the other, so that a positive one is a higher binding energy. Its initial-state part is the change in the depth of the shell's Kohn–Sham level without a hole, and its final-state part is the rest, which is negative where the hole is better screened. Satellites, multiplets and vibrations are left out.", "method": "Plane-wave PAW DFT in VASP 6.6.1, in r²SCAN, RPBE and PBEsol, all on that one structure, with a cutoff of 450 eV, real-space projectors, Gaussian smearing of 0.15 eV, a Γ-centred 3×3 mesh, and the Coulomb kernel cut off across the vacuum. The PAW files are Ta_pv, N_GW, B and Cl_GW. Each energy is the difference of two self-consistent total energies, with and without the hole (ΔSCF). The hole is spherical and has no spin, and the rest of the core is frozen. The runs have no spin. The electron goes to the Fermi level. Our own classical correction, for a charge and its mirror image with the calculated dipole, takes out the repulsion of the hole's periodic images. Charges are Bader's, from critic2, and count the hole's own. They're only a rough guide to a shift, since a hole makes its atom's basin swell, and the border between two atoms of one element moves easily. So a species' gain of Bader electrons overstates what the hole draws from the slab, most of all where its atom is bonded to the surface. A bond here is a distance within about 0.4 Å of the sum of two covalent radii.", "scale": "The calculation gives only differences, so each functional is made to match one measured line of each element, which no shift depends on: B 1s at 199.98 eV in BCl3 gas (as given by Beach, 1985); Cl 2p3/2 at 207.39 eV in HCl gas (as given by Beach, 1985); Ta 4f7/2 at 21.6 eV from the Fermi level in tantalum (as given by the X-Ray Data Booklet); N 1s at 405.52 eV in NH3 gas (as given by Jana and Herbert, 2023).", "known_errors": "Our lab check was on faces of metals, clean and with atoms or small molecules. r²SCAN missed 19 measured shifts of the substrate's own top atoms by 0.07 eV on average, or 20% of their mean size (RPBE by 0.06 eV and PBEsol by 0.06 eV), and by 0.1 at most, and had the right sign in 15 of the 15 of 0.2 eV or more. It missed 34 binding energies by 0.20 eV on average, or 0.05% (RPBE by 0.26 eV and PBEsol by 0.27 eV), and by 0.7 at most. In a change of those from one species or surface to another it missed by 0.29 eV, or 23% of the changes' mean size. That met our own marks. It had no case like this one, with such a species on this sort of substrate, so these values' errors may be larger. The scale of Ta is set in a metallic crystal, and carries over to other materials less well. On such scales r²SCAN's binding energies of gases were off from measurements by -0.1 to +0.1 eV for Sn, -1.2 to -0.3 eV for Ti, -1.1 to -0.3 eV for Cr, +0.3 to +0.4 eV for Fe and +0.2 to +0.9 eV for Co (at most 0.3%), and no other element was tested. A distance between such a line and another element's has that error too, and shifts between like compounds should be surer. On the molecules by which we chose the PAW files, r²SCAN's shifts differed on average from those of all-electron PySCF, whose whole core relaxes, by 0.10 eV for B (3%; 5 molecules; 0.12 eV in the final-state part alone), 0.09 eV for Cl (3%; 7 molecules; 0.03 eV in the final-state part alone), 0.19 eV for Ta (6%; 3 molecules; 0.07 eV in the final-state part alone) and 0.04 eV for N (1%; 8 molecules; 0.02 eV in the final-state part alone). In tests on Al, Cu or Ru, a line moved by 0.02 eV on average and 0.07 at most with the holes twice as far apart, at the same coverage (6 holes, in PBEsol); by 0.01 eV on average and 0.02 at most with a finer k-mesh (6 holes, in PBEsol); by 0.04 eV on average and 0.14 at most with a cutoff of 600 eV and exact projectors (6 holes, in r²SCAN). At the top of a tall species the holes' distance moved one by 0.11 eV. No thicker slab of a metal was tested. No shift of a surface species from a free molecule was checked against measurements, and such a one also has the error of the face's vacuum level. The lines are for this coverage, and include the field of the species in the other cells. In three PBEsol tests outside metals, a quarter of the coverage moved a line by 0.14 to 0.37 eV, or 14 to 27% of the species' change to the vacuum level. A line also depends on its structure: bonds 0.02 Å shorter moved one molecule's Hf 4f by 0.22 eV.", "substrate": {"about": "Its own lines are of a hole in a supercell of 128 atoms of the bulk crystal, at the slab's calculated lattice. The scales' crystals have lattices of their own, so even a pure metal's line can differ a little from the one that sets its scale.", "doubt": "Ta's levels in the clean slab's middle lie 0.8 eV higher than the bulk's, from the Fermi level in r²SCAN. So the slab is probably too thin, or too distorted, and its lines and shifts may be off by as much.", "binding_energy_eV": {"Ta 4f7/2": {"r²SCAN": 24.02, "RPBE": 23.92, "PBEsol": 23.89}, "N 1s": {"r²SCAN": 398.42, "RPBE": 398.45, "PBEsol": 398.64}}, "clean_face's_work_function_eV": {"r²SCAN": 3.28, "RPBE": 3.18, "PBEsol": 3.49}, "work_function_with_the_species_in_r²SCAN_eV": 3.69}, "lines": [{"line": "B 1s", "atom": "B1", "which_is": "B in BCl3, bonded to 3 Cl, and to N of the surface", "atoms_like_it_with_itself": 1, "bond_lengths_ang": {"Cl": [1.81, 1.96, 1.96], "surface N": [1.48]}, "height_over_the_clean_face's_outermost_heavy_atom_ang": 1.7, "binding_energy_eV": {"r²SCAN": 193.0, "RPBE": 193.12, "PBEsol": 192.99}, "shifts": [{"from": "free BCl3's B bonded to 3 Cl", "eV": {"r²SCAN": -3.7, "RPBE": -3.68, "PBEsol": -3.5}, "initial-state_part_in_r²SCAN_eV": -1.05, "final-state_part_in_r²SCAN_eV": -2.65}], "in_r²SCAN": {"bader_charge_without_and_with_the_hole_e": [2.08, 0.71], "species'_gain_of_bader_electrons_with_the_hole": 1.16, "correction_for_the_hole's_images_already_included_eV": -0.01}}, {"line": "Cl 2p3/2", "atom": "Cl2", "which_is": "Cl in BCl3, bonded to B, and to Ta of the surface", "atoms_like_it_with_itself": 2, "bond_lengths_ang": {"B": [1.96], "surface Ta": [2.6]}, "height_over_the_clean_face's_outermost_heavy_atom_ang": 2.0, "binding_energy_eV": {"r²SCAN": 200.43, "RPBE": 200.39, "PBEsol": 200.33}, "shifts": [{"from": "free BCl3's Cl bonded to B", "eV": {"r²SCAN": -3.17, "RPBE": -3.21, "PBEsol": -3.04}, "initial-state_part_in_r²SCAN_eV": -0.63, "final-state_part_in_r²SCAN_eV": -2.54}], "in_r²SCAN": {"bader_charge_without_and_with_the_hole_e": [-0.67, -0.03], "species'_gain_of_bader_electrons_with_the_hole": 0.38, "correction_for_the_hole's_images_already_included_eV": -0.03}}, {"line": "Cl 2p3/2", "atom": "Cl3", "which_is": "Cl in BCl3, bonded to B", "atoms_like_it_with_itself": 1, "bond_lengths_ang": {"B": [1.81]}, "height_over_the_clean_face's_outermost_heavy_atom_ang": 2.8, "binding_energy_eV": {"r²SCAN": 200.38, "RPBE": 200.33, "PBEsol": 200.22}, "shifts": [{"from": "free BCl3's Cl bonded to B", "eV": {"r²SCAN": -3.22, "RPBE": -3.27, "PBEsol": -3.16}, "initial-state_part_in_r²SCAN_eV": -1.12, "final-state_part_in_r²SCAN_eV": -2.1}], "in_r²SCAN": {"bader_charge_without_and_with_the_hole_e": [-0.73, -0.04], "species'_gain_of_bader_electrons_with_the_hole": 0.35, "correction_for_the_hole's_images_already_included_eV": -0.07}}, {"line": "Ta 4f7/2", "atom": "Ta4", "which_is": "surface Ta bonded to 5 N, and to Cl of the species", "atoms_like_it_with_itself": 2, "bond_lengths_ang": {"N": [2.21, 2.27, 2.27, 2.28, 2.29], "species Cl": [2.6]}, "height_over_the_clean_face's_outermost_heavy_atom_ang": -0.6, "binding_energy_eV": {"r²SCAN": 23.87, "RPBE": 23.74, "PBEsol": 23.71}, "shifts": [{"from": "the substrate's own line", "eV": {"r²SCAN": -0.15, "RPBE": -0.18, "PBEsol": -0.18}, "initial-state_part_in_r²SCAN_eV": -0.27, "final-state_part_in_r²SCAN_eV": 0.12}], "in_r²SCAN": {"bader_charge_without_and_with_the_hole_e": [1.72, 1.23], "correction_for_the_hole's_images_already_included_eV": 0.0}}, {"line": "N 1s", "atom": "N5", "which_is": "surface N bonded to 4 Ta, and to B of the species", "atoms_like_it_with_itself": 1, "bond_lengths_ang": {"Ta": [2.23, 2.23, 2.29, 2.29], "species B": [1.48]}, "height_over_the_clean_face's_outermost_heavy_atom_ang": 0.2, "binding_energy_eV": {"r²SCAN": 398.2, "RPBE": 398.25, "PBEsol": 398.4}, "shifts": [{"from": "the substrate's own line", "eV": {"r²SCAN": -0.22, "RPBE": -0.2, "PBEsol": -0.23}, "initial-state_part_in_r²SCAN_eV": -0.66, "final-state_part_in_r²SCAN_eV": 0.44}], "in_r²SCAN": {"bader_charge_without_and_with_the_hole_e": [-1.89, -1.56], "correction_for_the_hole's_images_already_included_eV": 0.0}}], "agreement_of_the_functionals": {"shifts_whose_sign_they_agree_on": 5, "shifts_whose_sign_they_disagree_on": 0, "their_mean_span": "0.11 eV, or 5% of the shifts' mean size"}, "clean_face's_top_atoms'_binding_energies_in_r²SCAN_eV": ["N bonded to 5 Ta, 0.0 Å deep: 397.65", "Ta bonded to 5 N, 0.7 Å deep: 23.85", "N bonded to 5 Ta, 0.6 Å deep: 397.33"], "structure": {"about": "In Å, with z along the outward normal. The atoms with lines are numbered, and the rest of the species and the slab's nearest atoms follow.", "cell_ang": [[12.409, 0.0, 0.0], [0.0, 12.409, 0.0], [0.0, 0.0, 18.0]], "atoms": ["B1 0.00 0.00 0.00", "Cl2 1.17 1.54 0.29", "Cl3 -1.38 0.00 1.17", "Ta4 1.19 1.48 -2.31", "N5 -0.32 0.00 -1.44", "Cl 1.17 -1.54 0.29", "N 1.46 1.38 -4.51", "Ta -1.71 -1.47 -2.37", "Ta -1.71 1.47 -2.37", "N 2.90 0.00 -2.22", "N -0.30 3.19 -2.20", "N 2.85 3.04 -2.22", "Ta 1.19 -1.48 -2.31", "Ta -0.10 3.02 -4.39", "Ta -0.22 0.00 -4.42", "Ta 2.68 3.18 -4.41", "N -3.34 0.00 -2.16", "Ta 3.11 0.00 -4.45", "Ta 1.39 4.75 -2.38", "N -0.30 -3.19 -2.20", "Ta 4.55 1.44 -2.36", "N 2.85 -3.04 -2.22"]}, "run_times": ["the ground state of a slab in VASP, in PBEsol and then RPBE and then r²SCAN (100 atoms): 2,294 s on 16 vCPUs (AMD EPYC).", "a core hole of a slab in VASP, in PBEsol and then RPBE and then r²SCAN, 5 runs (100 atoms): 1,705 to 1,953 s each on 16 vCPUs (AMD EPYC, Intel Xeon)."]}